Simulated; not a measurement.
{"fragment": "SiH3CH3", "formula": "SiCH6", "covered_by": "Si*, 3 in the cell, or 2.6 a nm²", "face": "NiSi(111)", "about": "Part of a network of reactions for the thermal atomic layer deposition of NiSi on itself. The slab was cut from the crystal at rev-vdW-DF2's lattice (a = 5.156, b = 3.364, c = 5.600 Å), and is 8.2 Å thick, with its lowest 57% of atoms held and Ni and Si outermost. In rev-vdW-DF2 it had the lowest surface energy, by only 1 to 3%, of 39 endings of 9 low-index faces that aren't polar, each in its smallest cell, at chemical potentials midway between those of the film's equilibria with its two neighbouring solids. In rev-vdW-DF2's tests of this slab with Cl, CO and an adatom, a finer k-mesh than the energies' moved an energy of adsorption by up to 0.01 eV (0.8%), a wider cell (where the site was the same) by 0.009 eV (0.7%), and more held layers by 0.03 eV (2.3%), where the percentages are of those energies' mean size.", "method": "Plane-wave PAW DFT in our DFT code. rev-vdW-DF2 made the structures and vibrations, from starts that learned potentials proposed, and r²SCAN+rVV10, optB88-vdW and RPBE are single points on those structures. optB88-vdW is close kin to rev-vdW-DF2, so their agreement shows little. RPBE has no dispersion, so it binds large fragments too weakly, to the slab and to each other. A star marks what is adsorbed. Energies are electronic, with no zero-point energy unless they say so. PET-MAD ran with D3 dispersion. The slab is Ni42Si48, with its lowest 51 atoms held, in a cell of 1.16 nm² by 27.5 Å, with a dipole correction. Its k-mesh is 2×2 shifted for structures and 3×3 shifted for energies, which are extrapolated from a Gaussian smearing of 0.2 eV. Each energy had a search for lower electronic states. rev-vdW-DF2's also tested for a magnet, and the other methods have spin only where it found one. In a bond or a structure the slab's atoms are marked (s) and the layer's (l), and z is from the slab's highest atom under the layer alone. Atoms count as bonded within 1.22 times the sum of their covalent radii plus 0.1 Å, and hollows of different stacking aren't told apart. Wavenumbers are with the slab held still, so by the reduced mass the stretch of a bond to one of its atoms is too low, by up to about half where that atom is much the lighter. The layer is held still too, so the stretch of a heavy atom's bond to one of its light atoms can be several times too low. The layer serves as the surface. Its atoms stay near their places in the lowest arrangement found in which all touch the slab, and none of the slab's moves by over about 1.8 Å. Each energy is taken against that layer alone. Whatever the equation names is added to the whole layer. Whether such a layer would form, or last at a process's temperature, isn't tested here.", "the_layer_alone_in_rev-vdW-DF2": {"copies_by_their_bonds": {"Si to 2 Ni and 3 Si": 3}}, "known_errors": ["Against 9 binding energies of H, O and small molecules on Ru, Rh and Ir, derived from measurements, the mean absolute error was 0.33 eV (29% of the mean size) in rev-vdW-DF2, 0.49 (43%) in r²SCAN+rVV10, 0.33 (29%) in optB88-vdW and 0.29 (25%) in RPBE. In rev-vdW-DF2, all of them were too strong. RPBE's error is mostly that of NH₃ and two alkanes, which it binds too weakly or not at all. In rev-vdW-DF2, 7 differences between them of over 0.2 eV (0.61 on average) were 25% off, and 100% had the right sign. So rev-vdW-DF2 missed our pass mark (0.2 eV and 25%, with differences under 50% off and 85% right in sign). Trends between faces are barely tested. No measured case had a halogen, a precursor or a large ligand, or was on Mo or a compound.", "That check is of clean faces. Among spectators only two values were checked, water's binding among O on Ru and CO's barrier to burning among O on Rh (with 0.44 of a layer, against the measured 0.5), and the mean absolute error was 0.18 eV (20% of the mean size) in rev-vdW-DF2, 0.33 (37%) in r²SCAN+rVV10, 0.18 (21%) in optB88-vdW and 0.27 (30%) in RPBE. These are too few for a pass.", "A lower arrangement may exist. A fragment that is no step's reactant has seldom had such a start.", "Of 161 random states and tops on covered faces, a search twice as long from another seed found one lower by over 0.1 eV for 29 (18%), by 1.12 eV at most, and only a higher one for 25. It found one for 1 of the 2 that had none.", "In 14 random cases with no spin in the narrower cells, VASP's r²SCAN+rVV10 gave the saddles' heights over their two ends within 0.008 eV of this program's on average (1.0% of their mean size), and 0.04 eV at worst."], "search": "The learned potential PET-MAD relaxed 40 starts, and then 16 changes to the lowest. The starts brought the free molecule down onto the layer, so a lower form may lie behind a barrier. Another learned potential relaxed the lowest again, with more starts. DFT relaxed 5 of the proposed structures.", "reaction": "SiH3CH3(g) → SiH3CH3*", "its_energy_eV": {"covered": {"rev-vdW-DF2": -0.31, "r²SCAN+rVV10": -0.31, "optB88-vdW": -0.39, "RPBE": 0.14, "range": "0.53 eV, 184% of their mean size (0.08 eV without RPBE)", "signs": "differ, but only by RPBE's"}, "clean": {"rev-vdW-DF2": -0.38, "r²SCAN+rVV10": -0.42, "optB88-vdW": -0.42, "RPBE": 0.15}}, "rise_from_the_clean_face_eV": {"rev-vdW-DF2": 0.06, "r²SCAN+rVV10": 0.11, "optB88-vdW": 0.03, "RPBE": 0.0, "range": "0.11 eV, of values near zero (0.08 eV without RPBE)", "signs": "too near zero to tell"}, "in_rev-vdW-DF2": {"bonded": "no bond to the slab", "bonded_on_the_clean_face": "no bond to the slab", "bonds_to_the_slab_Å": "none, and the nearest contact is 3.23 Å", "own_bonds_Å": {"C1–H2": 1.1, "C1–H3": 1.1, "C1–H4": 1.1, "C1–Si5": 1.88, "Si5–H6": 1.5, "Si5–H7": 1.5, "Si5–H8": 1.49}, "bader_charge_e": -0.03, "bader_charges_e": {"C1": -0.72, "H2": 0.02, "H3": 0.01, "H4": 0.01, "Si5": 2.66, "H6": -0.67, "H7": -0.67, "H8": -0.66}, "work_function_eV": {"the_layer_alone": 4.85, "with_it": 4.76}, "wavenumbers_cm-1": "23 34 45 56 79 92 203 503 506 682 853 855 900 922 928 1240 1406 1411 2120 2132 2154 2939 3014 3022", "structure_Å": "C1 0.00 0.00 3.59; H2 -0.86 0.06 4.27; H3 0.79 0.65 3.98; H4 -0.31 0.40 2.61; Si5 0.60 -1.77 3.42; H6 -0.47 -2.65 2.85; H7 1.79 -1.84 2.51; H8 1.01 -2.32 4.75"}, "run_times": ["a search for a fragment's layers with the learned potential PET-MAD (111 atoms): 1,681 s on 16 vCPUs (AMD EPYC).", "anneals by molecular dynamics, and relaxations with a learned potential, and not DFT (93 atoms): 109 s on one shared H100.", "relaxations with a learned potential, and not DFT, 2 runs (93 to 101 atoms): 1 to 12 s each on one shared H100.", "rev-vdW-DF2 relaxation of a slab in our DFT code, 7 runs (93 to 101 atoms): 56 to 547 s each on 16 vCPUs (AMD EPYC, Intel Xeon).", "rev-vdW-DF2 single point on a slab in our DFT code, with a search for lower electronic states, 4 runs (93 to 101 atoms): 30 to 416 s each on 16 vCPUs (AMD EPYC).", "a search for a fragment's poses with the learned potential PET-MAD (101 atoms): 448 s on 16 vCPUs (Intel Xeon).", "r²SCAN+rVV10 single point on a slab in our DFT code, with a search for lower electronic states, 2 runs (93 to 101 atoms): 202 to 434 s each on 16 vCPUs (AMD EPYC, Intel Xeon).", "optB88-vdW single point on a slab in our DFT code, with a search for lower electronic states, 2 runs (93 to 101 atoms): 59 to 83 s each on 16 vCPUs (AMD EPYC, Intel Xeon).", "RPBE single point on a slab in our DFT code, with a search for lower electronic states, 2 runs (93 to 101 atoms): 41 to 44 s each on 16 vCPUs (AMD EPYC).", "rev-vdW-DF2 force constants of an adsorbate by finite differences in our DFT code, 2 runs (101 atoms): 434 to 563 s each on 16 vCPUs (Intel Xeon)."]}